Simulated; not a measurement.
{"formula": "LaRhAu", "space_group": "Pmma", "property": "optical response and colour of a metal", "method": {"name": "r²SCAN", "program": "dft", "known_error": "In our tests on 21 metals, its reflectance near 633 nm missed the measured one by 4 percentage points in the median, but by 19 to 28 in copper, TiN and AuAl₂, and in an earlier test by 38 in VN."}, "notes": ["The spectrum is that of independent particles, without local fields or spin–orbit coupling. The free electrons' damping isn't calculated, but taken as 0.1 eV. The transitions between bands are smeared by 0.1 eV, and their lifetimes, which would smooth peaks and dips, are left out.", "A reflectance is a flat surface's at normal incidence, and the colour is that of its mirror reflection in daylight. They and ε are means over polarisations. The film is free-standing and has that mean ε, and the sunlight is AM1.5G. The sphere is far smaller than the wavelength, and a value for a range is a mean over photon energy.", "r²SCAN puts the filled d bands of Au too high, so any transitions from them begin too low, in a true metal by some tenths of an eV. r²SCAN misplaces the f levels of La, so the transitions from or to them are unreliable.", "The lowest plasmon is taken as the first energy at which ε₁ rises through zero with an ε₂ under 2, or under 5 if that zero is sharp. The strongest peak of energy loss can lie far higher. Over 8 eV ε₁ often grazes zero, so the plasmon can be many eV wide, and another zero could have counted. Its energy hasn't been tested against measurement."], "values": {"unscreened_plasma_energy_of_free_electrons_eV": 3.64, "least_unscreened_plasma_energy_over_polarisations_eV": 3.17, "polarisation_of_plasmon_and_onset": "along c", "lowest_plasmon_eV": 10.26, "interband_onset_eV": null, "reflectance_percent": {"450 nm": 50, "550 nm": 57, "633 nm": 52, "650 nm": 52}, "permittivity_at_633_nm": {"ε1": 9.1, "ε2": 25}, "interband_ε2": {"0.5 eV": 23, "0.75 eV": 21, "1 eV": 19, "1.25 eV": 19, "1.5 eV": 19, "2 eV": 25, "3 eV": 14, "5 eV": 7.3}, "colour_CIELAB": {"L*": 79, "a*": -4, "b*": 5, "C*": 6}, "sunlight_absorbed_by_an_opaque_piece_percent": 48, "daylight_through_a_10_nm_film_percent": 18, "width_of_hyperbolic_range_eV": 0.0, "absorption_of_a_small_sphere_in_water_um2_per_um3": {"400 to 700 nm": 14, "700 to 1350 nm": 5.1}, "mean_interband_ε2_from_800_to_2500_nm": 20}, "structure": {"cell": {"a": 4.346, "b": 3.983, "c": 8.162}, "sites": [["La", "2e", 0.25, 0, 0.2199], ["Rh", "2f", 0.25, 0.5, 0.9284], ["Au", "2f", 0.25, 0.5, 0.6036]], "relaxed_in": "r²SCAN", "starting_structure": "a calculated one from the Alexandria database"}, "ground_state": {"method": "r²SCAN", "program": "dft", "energy_above_hull_meV_per_atom": 87, "magnetic_order": "none"}, "notes_on_the_results": {"notes": ["The free electrons' plasma energy is 3.64 eV (3.2 along a, 3.4 along b and 4.2 along c). The plasmon is given for light polarised along c, where the crystal conducts best. That polarisation's ε₁ first rises through zero at 1.13 eV, but with an ε₂ of 20 that is too damped to count as a plasmon. The lowest zero that is sharp, or has little loss, is the plasmon at 10.26 eV.", "Up to 8 eV, the mean ε₂ of the transitions between bands has a local peak of 27 at 2.1 eV. For light polarised along c, the ε₂ of the transitions between bands is already over 1 at 0.3 eV, the lowest energy that is looked at, so no onset is given. A clear window, in which it stays under 1 just above the plasmon, is looked for only where the plasmon lies under 5 eV.", "At 633 nm, depending on the polarisation, it reflects 58% along a, 48% along b and 52% along c, a contrast of 10 points.", "The absorption of a small sphere of it in water has no strong, clear peak between 0.5 and 5 eV, but rises to 73 μm² per μm³ by 5 eV. The sphere's plasmon needs ε₁ near −3.5 and a small ε₂.", "From 2.73 eV to 4.35 eV, ε₁ is negative for one polarisation and positive for another, and that is the widest of several such stretches. But to count as hyperbolic it has to be larger in size than ε₂ in both, and no such range is 0.05 eV wide. Within that stretch it comes nearest at 3.80 eV, where ε is −3.7 + 9.3i along a, 2.5 + 9.5i along b and −2.8 + 9.4i along c."]}, "run_times": {"this_property": ["r²SCAN single point with independent-particle optics (6 atoms, 432 k-points, 216-point k-mesh for the optics, 123 bands, k·p interpolation between the k-points): 2.4 min on 4 vCPUs (Intel Xeon)."]}}